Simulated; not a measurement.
{"formula": "Ba2LaInO5", "space_group": "Cmc2_1", "property": "band gap under pressure", "method": {"name": "r²SCAN, from cells of slightly less and more volume with the shape and atoms relaxed, at 0 K", "program": "dft", "known_error": "In our tests of r²SCAN on nine mostly stiff crystals without moments, the gap's dE/d ln V was on average 1.0 eV from the measured one and its dE/dP 7 meV per GPa, though a soft crystal's error per GPa can be many times that."}, "notes": ["The remaining notes are on the crystal's structure and ground state.", "The gap in r²SCAN is typically 20 to 30% too narrow, by our tests."], "caution": "Some of these results are doubtful; see the notes after them.", "structure": {"cell": {"a": 3.704, "b": 14.863, "c": 11.48}, "sites": [["Ba", "4a", 0, 0.1029, 0], ["Ba", "4a", 0, 0.1366, 0.3992], ["La", "4a", 0, 0.2174, 0.6815], ["In", "4a", 0, 0.4775, 0.2341], ["O", "4a", 0, 0.0491, 0.6519], ["O", "4a", 0, 0.2786, 0.043], ["O", "4a", 0, 0.3267, 0.3053], ["O", "4a", 0, 0.3774, 0.6946], ["O", "4a", 0, 0.4903, 0.91]], "relaxed_in": "r²SCAN", "starting_structure": "a calculated one from the Alexandria database"}, "values": {"gap_slope_with_pressure_meV_per_GPa": 11.9, "gap_slope_with_log_volume_eV": -0.89, "least_direct_gap_slope_with_log_volume_eV": -1.13, "hydrostatic_bulk_modulus_GPa": 74.9}, "ground_state": {"method": "r²SCAN", "program": "dft", "energy_above_hull_meV_per_atom": 53, "band_gap_eV": 2.93, "magnetic_order": "none"}, "notes_on_the_results": {"notes": ["With 2% less and more volume (steps of 0.02 in ln V), and the shape and atoms relaxed, the pressure changes by +1.63 and −1.36 GPa, which is a bulk modulus of 74.9 GPa. Each 1% of volume changes a by 0.25%, b by −0.02% and c by 0.77%.", "The r²SCAN gap changes by +22 meV when squeezed and by −14 meV when stretched, so dE/d ln V is −0.89 eV and dE/dP is 11.9 meV per GPa. The two sides differ, so that slope is rough.", "The least direct gap changes by +24 meV when squeezed and by −21 meV when stretched, so its dE/d ln V is −1.13 eV and its dE/dP is 15.1 meV per GPa.", "A slope of under 1 eV in the volume is within the method's error, so even its sign is unsure."]}, "run_times": {"this_property": ["r²SCAN relaxation in a fixed cell, 8 runs (18 atoms, 144 k-points): from 23 s (3 steps) to 36 s (6 steps) on 16 vCPUs (AMD EPYC), summing to 4.2 min.", "r²SCAN single point with band energies, 3 runs (18 atoms, 48 k-points, bands at 31 k-points): 10 to 12 s each on 16 vCPUs (AMD EPYC), summing to 33 s.", "Together these used 76 vCPU-minutes."]}}